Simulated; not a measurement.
{"formula": "KCuFeSe2", "space_group": "I-4m2", "property": "relaxed structure and formation energy", "method": {"name": "r²SCAN", "program": "dft", "known_error": "On compounds other than oxides and halides in our tests, it missed measured formation enthalpies by 0.06 eV per atom and volumes by 1.6% on average. Its competing phases and elements may have used any of our builds. Put on one zero, their energies agreed within 0.13 meV per atom in nine of ten, but about one magnetic run in fifty ended in another state."}, "notes": ["A learned potential took the relaxation's first steps, and DFT finished it. No distortion of lower symmetry was looked for, except any that an order of spins or orbitals brings, so the crystal may be unstable against one.", "The hull is built from a list of measured and predicted phases of these elements, in the same method. Most of those were relaxed by a learned potential and then loosely by DFT, which in a few left the potential's cell as it was.", "In our tests the cohesive energies of 22 transition metals missed by 0.4 eV per atom on average, and a compound carries its elements' errors in proportion.", "Our list of phases has no other structure of this formula, so none was compared.", "The relaxed crystal is itself among the listed phases, one from the Materials Project.", "Its gap is called direct or indirect in the zone of the magnetic cell, which is twice as large as the crystal's primitive cell and folds its bands.", "r²SCAN's large moments can open a gap in a chalcogenide or pnictide of Fe, Co or Ni that is really a metal, as FeSe is, though a real gap may also be over twice as wide.", "r²SCAN can choose the wrong magnetic order, or give one to a crystal that really has none."], "caution": "Some of these results are doubtful; see the notes after them.", "structure": {"cell": {"a": 4.023, "c": 13.749}, "sites": [["K", "2a", 0, 0, 0], ["Cu", "2c", 0, 0.5, 0.25], ["Fe", "2d", 0, 0.5, 0.75], ["Se", "4e", 0, 0, 0.3556]], "relaxed_in": "r²SCAN", "before_relaxation": {"source": "a calculated one from the Materials Project", "space_group": "I-4m2", "cell": {"a": 3.974, "c": 13.366}, "sites": [["K", "2a", 0, 0, 0], ["Cu", "2c", 0, 0.5, 0.25], ["Fe", "2d", 0, 0.5, 0.75], ["Se", "4e", 0, 0, 0.3528]]}}, "values": {"formation_energy_eV_per_atom": -0.69, "energy_above_hull_meV_per_atom": 54, "cohesive_energy_eV_per_atom": 3.58, "band_gap_eV": 0.38, "gap_is_direct": false, "least_direct_gap_eV": 0.61, "density_g_per_cm3": 4.72, "volume_Å3_per_atom": 22.26, "magnetic_order": "antiferromagnetic", "kind_of_order_is_decided_in_this_method": false, "net_moment_μB_per_formula_unit": 0.0, "dimensions_of_bonding": 3, "is_polar": false, "nearest_neighbours_Å": {"Cu–Se": 2.48, "Fe–Se": 2.48, "K–Se": 3.47}, "neighbours": {"K": "8 Se at 3.47 Å [KSe₈ cube]", "Cu": "4 Se at 2.48 Å and 4 Fe at 2.85 Å [CuSe₄ tetrahedron]", "Fe": "4 Se at 2.48 Å and 4 Cu at 2.85 Å [FeSe₄ tetrahedron]", "Se": "2 Cu at 2.48 Å, 2 Fe at 2.48 Å and 4 K at 3.47 Å"}, "shortest_distances_of_other_pairs_Å": {"K–Cu": 3.98, "K–Fe": 3.98}, "lowest_mixture_of_other_formulas": [{"formula": "KFeSe2", "space_group": "C2/c", "share_of_atoms": 0.8, "formation_energy_eV_per_atom": -0.93, "structure_is_from": "the Materials Project"}, {"formula": "Cu", "share_of_atoms": 0.2}], "energy_above_that_mixture_meV_per_atom": 54}, "notes_on_the_results": {"notes": ["Through its 4 Se, Cu shares edges with 4 Fe, and corners with 4 Cu (Cu–Se–Cu 108°). Through its 4 Se, Fe shares edges with 4 Cu, and corners with 4 Fe (Fe–Se–Fe 108°). That count leaves out K.", "The formation energy is relative to bcc K, fcc Cu, ferromagnetic bcc Fe and trigonal Se.", "The magnetic order is undecided, since the states that were compared may fill their orbitals differently.", "In its magnetic order, a distortion strains the crystal by up to 0.7%, which is averaged out in the structure that is given."]}, "run_times": {"relaxation_and_ground_state": ["The learned potential PET-OMat, first guess at the structure, which DFT may not use (5 atoms): 10 s on 4 vCPUs (Intel Xeon).", "r²SCAN single point, 11 runs: from 10 s (5 atoms, 100 k-points, spin-polarised) to 83 s (10 atoms, 200 k-points, spin-polarised) on 4 vCPUs (Intel Xeon), summing to 5.8 min.", "r²SCAN single point (10 atoms, 144 k-points, spin-polarised, light settings): 13 s on 16 vCPUs (Intel Xeon).", "r²SCAN relaxation (5 atoms, 200 k-points, spin-polarised, 6 steps): 38 s on 4 vCPUs (Intel Xeon).", "r²SCAN relaxation (10 atoms, 96 k-points, spin-polarised, 5 steps): 31 s on 16 vCPUs (Intel Xeon).", "r²SCAN single point with band energies, 2 runs (10 atoms, 200 k-points, spin-polarised): 24 s (bands at 34 k-points) and 81 s (bands at 115 k-points) on 16 vCPUs (Intel Xeon).", "Together these used 66 vCPU-minutes."]}}